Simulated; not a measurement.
{"formula": "BaAgScSe3", "space_group": "P2_1/m", "property": "point defect", "of": {"defect": "Ag on Ba's site"}, "method": {"name": "r²SCAN+rVV10 supercell at one k-point, searched from several starting structures in PBEsol, corrected for its size, and set against HSE06's band edges", "program": "VASP 6.6.1, with our DFT code for the band edges and the permittivity, and pydefect 0.10.1 for the correction"}, "notes": ["Charges from +1 to −3 were calculated, in a supercell of 48 atoms whose images lie 10.5 Å apart. There, at one mean-value k-point, away from Γ, VASP relaxed 15 defect structures with PBEsol, and then, with r²SCAN+rVV10, the best at each charge that the defect held. A relaxation stops, often at its first step in the second functional, once it is predicted to gain under 4 meV more in the first or 8 meV in the second, and that gain is counted. One that runs out of steps may have up to 50 meV left. The size correction (after Kumagai and Oba) uses a static permittivity of 13.0 to 18.9 by axis.", "Where Ag has a partly filled d or f shell, its levels are less sure, since r²SCAN misplaces such a shell.", "Only the nearest neighbours are listed, so longer bonds may be left out.", "The remaining notes are on the crystal's structure and ground state.", "r²SCAN+rVV10 puts Cu's and Ag's filled d levels too high, so such a compound's gap is typically 0.6 to 1.1 eV too narrow, and can close."], "caution": "Some of these results are doubtful; see the notes after them.", "structure": {"cell": {"a": 8.223, "b": 4.133, "c": 9.457, "beta": 107.6}, "sites": [["Ag", "2e", 0.0871, 0.25, 0.0933], ["Ba", "2e", 0.2249, 0.25, 0.7607], ["Sc", "2e", 0.6813, 0.25, 0.6533], ["Se", "2e", 0.1038, 0.25, 0.3732], ["Se", "2e", 0.544, 0.25, 0.3568], ["Se", "2e", 0.7278, 0.25, 0.9533]], "relaxed_in": "r²SCAN+rVV10", "starting_structure": "a calculated one from the Alexandria database"}, "values": {"host_band_gap_eV": 1.41, "stable_charges": [0, -1], "transition_levels": [{"charges": "0/-1", "above_valence_band_eV": 0.03, "below_conduction_band_eV": 1.39, "kind": "shallow acceptor"}], "formation_energy_with_fermi_level_at_valence_band_top_eV": {"0": 1.15, "-1": 1.18}, "formation_energy_with_fermi_level_in_mid_gap_eV": 0.47, "growth_for_these_energies": {"favours_the_defect": "most", "chemical_potentials_from_elements_at_0_K_eV": {"Ag": -0.14, "Ba": -4.81}, "in_equilibrium_with": ["solid BaSc₂Se₄ (structure by analogy)", "solid Ag₂Se from the Materials Project", "solid BaSe₃ from the Materials Project"]}, "opposite_growth": {"chemical_potentials_from_elements_at_0_K_eV": {"Ag": 0.0, "Ba": -4.31}, "in_equilibrium_with": ["elemental Ag", "solid BaSc₂Se₄ (structure by analogy)", "solid BaSe from the Materials Project"], "adds_to_formation_energy_eV": 0.36}}, "ground_state": {"method": "r²SCAN+rVV10", "program": "our DFT code", "energy_above_hull_meV_per_atom": 0, "magnetic_order": "none"}, "notes_on_the_results": {"notes": ["Aligned by the mean electrostatic potential, HSE06's valence-band top lies 0.29 eV below r²SCAN+rVV10's, and its conduction-band bottom 0.25 eV above r²SCAN+rVV10's, whose gap is 0.87 eV with the supercell's settings. Unless it is said below, a deep level stays put while those edges move, so its depth changes by that edge's shift.", "The level (0/−1) is shallow: no deeper state of its hole was found by a search that began in PBEsol, and a hydrogen-like model with a calculated band mass of 0.52 free-electron masses binds it by roughly 0.027 eV.", "At a charge of −1, it has 4 Se at 2.79 to 3.14 Å, 3 Ag at 2.85 to 2.96 Å and 1 Sc at 3.25 Å, where Ba had 7 Se at 3.22 to 3.49 Å and 3 Ag at 3.65 to 3.86 Å (of which 3 Se are now 4.06 to 4.25 Å away), and lies 1.3 Å off the site.", "With the Fermi level less than 0.23 eV below the conduction-band bottom its energy is below zero, so it would form until it had pushed the Fermi level back.", "Another form of this crystal is 4 meV per atom lower, so this one may be unstable to a distortion that this supercell can't hold."], "on_the_method": {"known_error": "This sort of defect wasn't checked systematically, but donors' levels deeper than 0.1 eV were 0.4 eV from measured ones on average, and anion vacancies' 0.6 eV; formation energies were 0.5 eV off for Schottky and Frenkel pairs, nearly all in halides, and a like calculation of neutral oxygen vacancies was 0.8 eV off."}}, "run_times": {"this_property": ["Our DFT code, r²SCAN single point, 2 runs (12 atoms): 12 s (36 k-points) and 22 s (120 k-points) on 4 vCPUs (AMD EPYC).", "Our DFT code, r²SCAN single point with band energies (12 atoms, 80 k-points, bands at 141 k-points): 20 s on 16 vCPUs (AMD EPYC).", "Our DFT code, r²SCAN single point with band energies (12 atoms, 80 k-points, bands at 21 k-points): 25 s on 4 vCPUs (AMD EPYC).", "Our DFT code, HSE06 single point with band energies (12 atoms, 48 k-points, bands at 1 k-point): 3.1 min on 16 vCPUs (AMD EPYC).", "Our DFT code, r²SCAN single point with band energies (12 atoms, 70 k-points, bands at 4 k-points): 17 s on 4 vCPUs (AMD EPYC).", "Our DFT code, r²SCAN DFPT Γ-point phonons, permittivity and Born charges with their ground state (12 atoms, 80 k-points, further k-points of its own for the field's response): 2.4 min on 16 vCPUs (AMD EPYC).", "pydefect, finite-size charge corrections, 14 runs: 2 to 3 s each on 4 vCPUs (AMD EPYC), summing to 29 s.", "Its runs, timed or not, include those on the perfect crystal, and any on an element, but not those behind its hull of competing phases."]}}